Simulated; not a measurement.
{"formula": "Ca2MnVO6", "space_group": "P-1", "property": "Bader charges", "method": {"name": "r²SCAN+U (U = 1.7 eV on Mn and 1 eV on V), with Bader's analysis of the density", "program": "our DFT code", "known_error": "In our tests on over 100 crystals, our DFT code's and VASP's mean charges of an element differed by 0.01 e in the median, and by about 0.3 e at most, in perchlorates, where our DFT code's match a calculation with all the electrons."}, "notes": ["A Bader charge is not an oxidation state: in a salt it's usually smaller, and in an alloy it also counts how the atoms share the space.", "Our own script averages the atoms' charges, and gives any maximum of the density on a bond between two like atoms of a non-metal or metalloid to those atoms.", "Electrons between the atoms, as in an electride, count as an atom's unless the density has a maximum there.", "The remaining notes are on the crystal's structure and ground state.", "r²SCAN+U can choose the wrong magnetic order, or give one to a crystal that really has none.", "With a U, an order of the d orbitals can distort a crystal far more than it really does."], "caution": "The crystal's structure or ground state is in some doubt; see the notes after the results.", "values": {"mean_charges_e": {"Ca": 1.61, "Mn": 1.85, "V": 2.38, "O": -1.24}, "mean_basin_volumes_Å3": {"Ca": 11.1, "Mn": 7.6, "V": 6.1, "O": 12.1}}, "structure": {"cell": {"a": 5.36, "b": 5.469, "c": 7.422, "alpha": 89.66, "beta": 89.68, "gamma": 87.01}, "sites": [["Ca", "2i", 0.004, 0.5492, 0.2492], ["Ca", "2i", 0.4888, 0.046, 0.2497], ["Mn", "1a", 0, 0, 0], ["Mn", "1h", 0.5, 0.5, 0.5], ["V", "1b", 0, 0, 0.5], ["V", "1e", 0.5, 0.5, 0], ["O", "2i", 0.0783, 0.0188, 0.7484], ["O", "2i", 0.1839, 0.2696, 0.4577], ["O", "2i", 0.2285, 0.3138, 0.0379], ["O", "2i", 0.2912, 0.7938, 0.4589], ["O", "2i", 0.2958, 0.7907, 0.0408], ["O", "2i", 0.4234, 0.5216, 0.7515]], "relaxed_in": "r²SCAN+U (U = 1.7 eV on Mn and 1 eV on V)", "starting_structure": "a calculated one from the Alexandria database"}, "ground_state": {"method": "r²SCAN+U", "program": "our DFT code", "energy_above_hull_meV_per_atom": 68, "magnetic_order": "antiferromagnetic"}, "notes_on_the_results": {"notes": ["The remaining notes are on the crystal's structure and ground state.", "The crystal's relaxation began in space group P2_1/c with 20 atoms in the primitive cell, and didn't keep that symmetry.", "Against the structure on which the magnetic orders were first compared, the lowest one's relaxation strains the crystal by up to 2.8% and shifts atoms by up to 0.09 Å.", "The crystal comes out as a metal with its U, which suits insulators: a U favours moments, and an order of charges or orbitals that would open a gap can be missed."]}, "run_times": {"this_property": ["Our DFT code, r²SCAN+U single point with Bader charges (40 atoms, 200 k-points, spin-polarised): 4.7 min on 16 vCPUs (AMD EPYC)."]}}